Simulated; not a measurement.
{"formula": "ZnBeSe2", "space_group": "Pmc2_1", "property": "relaxed structure and formation energy", "method": {"name": "r²SCAN", "program": "dft", "known_error": "On compounds other than oxides and halides in our tests, it missed measured formation enthalpies by 0.06 eV per atom and volumes by 1.6% on average. Its competing phases and elements may have used any of our builds. Put on one zero, their energies agreed within 0.13 meV per atom in nine of ten, but about one magnetic run in fifty ended in another state."}, "notes": ["A learned potential took the relaxation's first steps, and DFT finished it. No distortion of lower symmetry was looked for, except any that an order of spins or orbitals brings, so the crystal may be unstable against one.", "The hull is built from a list of measured and predicted phases of these elements, in the same method. Most of those were relaxed by a learned potential and then loosely by DFT, which in a few left the potential's cell as it was.", "A label such as Se1 counts that element's sites, in the structure's order.", "The formation energy is relative to hcp Zn, hcp Be and trigonal Se.", "Our list of phases has no other structure of this formula, so none was compared.", "The gap in r²SCAN is typically 20 to 30% too narrow, by our tests."], "structure": {"cell": {"a": 3.802, "b": 6.64, "c": 6.288}, "sites": [["Zn", "2a", 0, 0.171, 0], ["Be", "2b", 0.5, 0.3395, 0.4964], ["Se", "2a", 0, 0.1822, 0.3883], ["Se", "2b", 0.5, 0.3525, 0.8543]], "relaxed_in": "r²SCAN", "before_relaxation": {"source": "a calculated one from the Alexandria database", "space_group": "Pmc2_1", "cell": {"a": 3.828, "b": 6.698, "c": 6.339}, "sites": [["Zn", "2a", 0, 0.1711, 0], ["Be", "2b", 0.5, 0.3401, 0.4963], ["Se", "2a", 0, 0.1838, 0.3899], ["Se", "2b", 0.5, 0.3541, 0.8527]]}}, "values": {"formation_energy_eV_per_atom": -0.872, "energy_above_hull_meV_per_atom": 23, "cohesive_energy_eV_per_atom": 3.45, "band_gap_eV": 2.98, "gap_is_direct": true, "least_direct_gap_eV": 2.98, "density_g_per_cm3": 4.86, "volume_Å3_per_atom": 19.85, "magnetic_order": "none", "dimensions_of_bonding": 3, "is_polar": true, "nearest_neighbours_Å": {"Be–Se": 2.23, "Zn–Se": 2.43}, "neighbours": {"Zn": "4 Se (2 at 2.43, 1 at 2.44 and 1 at 2.45 Å) [ZnSe₄ tetrahedron, angles 103 to 112°]", "Be": "4 Se (1 at 2.23, 1 at 2.25 and 2 at 2.27 Å) [BeSe₄ tetrahedron]", "Se1": "2 Be at 2.27 Å and 2 Zn at 2.44 and 2.45 Å", "Se2": "2 Be at 2.23 and 2.25 Å and 2 Zn at 2.43 Å"}, "shortest_distances_of_other_pairs_Å": {"Zn–Be": 3.77, "Be–Be": 3.8, "Zn–Zn": 3.8}, "lowest_mixture_of_other_formulas": [{"formula": "BeSe", "space_group": "F-43m", "share_of_atoms": 0.5, "formation_energy_eV_per_atom": -0.939, "structure_is_from": "the Materials Project"}, {"formula": "ZnSe", "space_group": "F-43m", "share_of_atoms": 0.5, "formation_energy_eV_per_atom": -0.851, "structure_is_from": "the Materials Project"}], "energy_above_that_mixture_meV_per_atom": 23}, "notes_on_the_results": {"notes": ["Through its 4 Se, Zn shares corners with 4 Zn (Zn–Se–Zn 103 to 105°) and 8 Be. Through its 4 Se, Be shares corners with 8 Zn and 4 Be (Be–Se–Be 114 to 116°).", "No moments survive from a start with parallel spins.", "The band gap is direct, at Γ."]}, "run_times": {"relaxation_and_ground_state": ["The learned potential PET-MAD, first guess at the structure, which DFT may not use (8 atoms): 9 s on 4 vCPUs (AMD EPYC).", "r²SCAN single point, 2 runs (8 atoms): 13 s (54 k-points, spin-polarised) and 15 s (224 k-points) on 4 vCPUs (AMD EPYC).", "r²SCAN relaxation (8 atoms, 54 k-points, 3 steps): 8 s on 4 vCPUs (AMD EPYC).", "r²SCAN single point with band energies, 2 runs (8 atoms, 54 k-points): 8 s (bands at 11 k-points) and 14 s (bands at 87 k-points) on 4 vCPUs (AMD EPYC).", "Together these used 4.5 vCPU-minutes."]}}